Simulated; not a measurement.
{"formula": "La2Rh2Sn", "space_group": "P4/mbm", "property": "plasma frequency and Fermi velocity", "method": {"name": "r²SCAN", "program": "The DFT code and BoltzTraP2 26.3.1", "known_error": "In our tests on 28 metals, its plasma frequencies missed the measured ones by 13% in the median and were mostly too high, most of all in the magnets Fe and FeSn, at 1.7 and 2.6 times the measured."}, "notes": ["BoltzTraP2 interpolated the bands from 237 irreducible k-points. The sums over the Fermi surface are at 300 K, without spin–orbit coupling. The plasma frequency is Drude's, unscreened. All electrons are taken to have one mean free path λ, which isn't calculated. Correlations that make electrons heavier are left out."], "caution": "The crystal's structure or ground state is in some doubt; see the notes after the results.", "structure": {"cell": {"a": 7.63, "c": 3.996}, "sites": [["La", "4g", 0.1731, 0.6731, 0], ["Rh", "4h", 0.3633, 0.8633, 0.5], ["Sn", "2b", 0, 0, 0.5]], "relaxed_in": "r²SCAN", "starting_structure": "a calculated one from the Alexandria database"}, "values": {"plasma_frequency_eV": 3.46, "rms_fermi_velocity_1e5_m_per_s": 4.35, "resistivity_times_mean_free_path_1e-16_ohm_m2": 18.7, "lowest_plasma_frequency_eV": 3.31, "highest_plasma_frequency_eV": 3.75, "resistivity_times_mean_free_path_along_best_axis_1e-16_ohm_m2": 15.7, "resistivity_times_mean_free_path_along_worst_axis_1e-16_ohm_m2": 20.6}, "ground_state": {"method": "r²SCAN", "program": "dft", "energy_above_hull_meV_per_atom": 47, "magnetic_order": "none"}, "notes_on_the_results": {"notes": ["The plasma frequency is 3.31 eV in the ab plane and 3.75 along c, with a root mean square of 3.46. On their own k-mesh, these sums have 0.56 states per eV and atom at the Fermi level.", "The resistivity times λ is 20.6 × 10⁻¹⁶ Ω m² in the ab plane and 15.7 along c, with a harmonic mean of 18.7.", "The remaining notes are on the crystal's structure and ground state.", "Another structure of this formula, one from Alexandria in space group C2/c, lies 41 meV per atom below the crystal."]}, "run_times": {"this_property": ["r²SCAN single point with band energies (10 atoms, 180 k-points, bands at 42 k-points): 25 s on 4 vCPUs (Intel Xeon).", "r²SCAN single point with band energies, 4 runs (10 atoms, 180 k-points): from 13 s (bands at 100 k-points) to 33 s (bands at 320 k-points) on 16 vCPUs (Intel Xeon), summing to 81 s.", "BoltzTraP2, band interpolation and Boltzmann transport, 3 runs (10 atoms): from 3 s (10 bands, 100 irreducible k-points) to 4 s (10 bands, 237 irreducible k-points) on 4 vCPUs (AMD EPYC), summing to 11 s.", "Together these used 24 vCPU-minutes."]}}